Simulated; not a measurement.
{"formula": "Fe3Sn2", "space_group": "R-3m", "property": "relaxed structure and ground state", "method": {"name": "PBE0", "program": "dft", "in_general": "The crystal is relaxed with density functional theory in a plane-wave PAW code, using PBE0, a hybrid functional with a quarter of exact exchange, with spin. DFT starts from a learned potential's guess (PET-MAD or PET-OMat) where that lies near the starting structure, and from the starting structure too where the guess goes far. A few collinear magnetic orders are tried wherever a moment survives, and the relaxation keeps the starting symmetry unless such an order lowers it. All this is at 0 K, for perfectly ordered crystals, without zero-point energy, spin–orbit coupling, a Hubbard U or long-range dispersion forces. Here r²SCAN relaxes each crystal first and searches its magnetic orders. PBE0 then relaxes it again on a coarser k-mesh, and its energy is corrected to the usual mesh by the change that r²SCAN shows between the two. In HSE06, where we tested it, that leaves an error of about 2 meV per atom in an insulator, and up to 20 in a metal. Where both functionals give a crystal no moments and a gap of over 0.15 eV, and r²SCAN shows that the coarser mesh displaces its structure, that is corrected in the same way."}, "notes": ["PBE0 began from r²SCAN's result, and ran on a coarser k-mesh. Its energy is corrected to the usual mesh by the change that r²SCAN shows between the two, which in a metal leaves it uncertain by 5 to 20 meV per atom."], "caution": "Some of these results are doubtful; see the notes after them.", "values": {"volume_Å3_per_atom": 17.27, "density_g_per_cm3": 7.79, "formation_energy_eV_per_atom": 0.004, "band_gap_eV": 0.0, "magnetic_order": "ferromagnetic", "net_spin_moment_μB_per_formula_unit": 8.36, "largest_atomic_spin_moment_μB": 3.02}, "structure": {"cell": {"a": 5.388, "c": 20.608}, "sites": [["Fe", "18h", 0.1608, 0.8392, 0.445], ["Sn", "6c", 0, 0, 0.1039], ["Sn", "6c", 0, 0, 0.3309]], "relaxed_in": "PBE0", "starting_structure": "a calculated one from the Materials Project", "before_relaxation": {"space_group": "R-3m", "cell": {"a": 5.327, "c": 20.003}, "sites": [["Fe", "18h", 0.1595, 0.8405, 0.4469], ["Sn", "6c", 0, 0, 0.1046], ["Sn", "6c", 0, 0, 0.3303]]}}, "notes_on_the_results": {"notes": ["Relaxed Fe₃Sn₂: space group R-3m, 10 atoms in the primitive cell, 17.27 Å³ per atom, 7.79 g/cm³", "Neighbours: Fe has 6 Fe (2 at 2.60, 2 at 2.72 and 2 at 2.79 Å) and 5 Sn at 2.70 to 2.91 Å. Sn1 has 9 Fe (6 at 2.70 and 3 at 2.91 Å). Sn2 has 6 Fe (3 at 2.77 and 3 at 2.79 Å) and 3 Sn at 3.11 Å.", "Formation energy: 0.004 eV per atom, from ferromagnetic bcc Fe (space group Im-3m) and grey Sn (space group Fd-3m).", "Magnetism: undecided, since PBE0 can't rank its best parallel and opposed orders. The results here are for the one that is ferromagnetic, with a net moment of 8.36 μB per formula unit (μ₀M = 1.128 T). The moments within atomic spheres, whose radii are about 0.4 of each atom's shortest bond and so grow with it, are Fe 3.02, Sn1 −0.13, Sn2 −0.07 μB. r²SCAN searched the magnetic orders from 11 collinear starts, and its best with opposed spins was then relaxed in PBE0 too. In PBE0 that lies 24 meV per Fe above parallel spins, give or take 33 on these k-meshes, which is too little to rank them. In r²SCAN itself, the best order with opposed spins lies 9.8 meV per Fe above parallel spins.", "The d or f electrons can settle in several states. Started with a U on them, they end 38 meV per atom lower than from the usual start, before PBE0 moves any atom, and that state is given. The U itself isn't in the result. In a magnetic alloy or element, PBE0 has several states of the d orbitals, and one of lower symmetry may lie below this one. In our tests in HSE06 one did in four of eight such metals, by 0.04 to 0.21 eV per atom. Opposed spins can themselves lower the symmetry and reach such a state, so the difference between the two orders may be off by as much.", "r²SCAN had relaxed the crystal to 16.42 Å³ per atom.", "Band gap (PBE0): none, so it is a metal."], "on_the_method": {"caveats": ["The U itself isn't in the result. In a magnetic alloy or element, PBE0 has several states of the d orbitals, and one of lower symmetry may lie below this one. In our tests in HSE06 one did in four of eight such metals, by 0.04 to 0.21 eV per atom. Opposed spins can themselves lower the symmetry and reach such a state, so the difference between the two orders may be off by as much."]}}, "run_times": {"this_calculation": ["r²SCAN single point, 18 runs: from 7 s (10 atoms, 256 k-points, spin-polarised, light settings) to 76 s (10 atoms, 784 k-points, spin-polarised) on 4 vCPUs, summing to 8.6 min.", "r²SCAN single point, 2 runs (spin-polarised): 13 s (10 atoms, 675 k-points) and 35 s (20 atoms, 338 k-points) on 16 vCPUs.", "r²SCAN relaxation, 5 runs (spin-polarised): from 25 s (20 atoms, 121 k-points, 6 steps) to 3.2 min (10 atoms, 245 k-points, 6 steps) on 4 vCPUs, summing to 6.0 min.", "r²SCAN relaxation (20 atoms, 120 k-points, spin-polarised, 8 steps): 58 s on 16 vCPUs (Intel Xeon).", "PBE0 single point, 2 runs (10 atoms, 98 k-points, spin-polarised): 6.4 to 6.5 min each on 16 vCPUs.", "PBE0 single point, 2 runs (20 atoms, 49 k-points, spin-polarised): 6.8 to 19 min each on 32 vCPUs.", "PBE0 relaxation (10 atoms, 98 k-points, spin-polarised, 6 steps): 22 min on 16 vCPUs (Intel Xeon).", "PBE0 relaxation (20 atoms, 49 k-points, spin-polarised, 6 steps): 35 min on 32 vCPUs (Intel Xeon).", "Together these used 43 vCPU-hours."]}}